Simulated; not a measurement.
{"formula": "TlC4O2F2", "space_group": "P-1", "property": "elastic stiffness", "method": {"name": "r²SCAN, from the stresses under strains of about 1% with the atoms relaxed, at 0 K", "program": "dft", "known_error": "In our tests of r²SCAN on semiconductors and insulators without moments, the bulk modulus was typically 6% from the measured one (167 crystals), and the shear modulus 4%, mostly too high (57)."}, "notes": ["The constants are the independent ones, in Voigt's notation, with x along a and y in the plane of a and b.", "The first three moduli are a polycrystal's, as Hill's means of Reuss's and Voigt's bounds, and they give the sound speeds and the Debye temperature. The hydrostatic bulk modulus is a single crystal's, in the limit of zero pressure. The minimum conductivity is Cahill's estimate of what vibrations alone would carry in the same solid fully disordered, at high temperature, and isn't the crystal's.", "An elastically stable crystal can still have unstable vibrations.", "The values leave out spin–orbit coupling.", "The remaining notes are on the crystal's structure and ground state.", "The gap in r²SCAN is typically 20 to 30% too narrow, by our tests."], "caution": "Some of these results are doubtful; see the notes after them.", "values": {"bulk_modulus_GPa": 20.9, "shear_modulus_GPa": 7.5, "young_modulus_GPa": 20.2, "poisson_ratio": 0.34, "elastically_stable": true, "elastic_constants_GPa": {"C11": 17.6, "C12": 12.8, "C13": 16.0, "C22": 29.6, "C23": 27.9, "C33": 88.1, "C44": 11.4, "C55": 6.0, "C66": 5.6, "C14": -0.5, "C15": -1.3, "C16": -2.2, "C24": 3.6, "C25": -2.0, "C26": -3.7, "C34": 3.8, "C35": -12.0, "C36": 0.2, "C45": 1.8, "C46": -1.9, "C56": -2.0}, "density_g_per_cm3": 4.4, "hydrostatic_bulk_modulus_GPa": 14.2, "bulk_modulus_bounds_GPa": [14.2, 27.6], "shear_modulus_bounds_GPa": [5.2, 9.8], "universal_anisotropy_index": 5.3, "bulk_over_shear_modulus": 2.78, "young_moduli_along_x_y_z_GPa": [11.1, 15.0, 41.5], "linear_compressibilities_along_x_y_z_per_TPa": [49.8, 19.6, 0.74], "longitudinal_sound_speed_km_per_s": 2.65, "transverse_sound_speed_km_per_s": 1.31, "mean_sound_speed_km_per_s": 1.47, "debye_temperature_K": 184, "minimum_lattice_thermal_conductivity_W_per_m_K": 0.52}, "structure": {"cell": {"a": 3.692, "b": 6.804, "c": 10.156, "alpha": 106.77, "beta": 93.74, "gamma": 92.96}, "sites": [["Tl", "2i", 0.1755, 0.2871, 0.0914], ["C", "2i", 0.3844, 0.8856, 0.5819], ["C", "2i", 0.4, 0.7943, 0.4417], ["C", "2i", 0.4643, 0.1912, 0.7979], ["C", "2i", 0.484, 0.0934, 0.6446], ["O", "2i", 0.3353, 0.3637, 0.8352], ["O", "2i", 0.4247, 0.9088, 0.1226], ["F", "2i", 0.2568, 0.7672, 0.656], ["F", "2i", 0.288, 0.5954, 0.3912]], "relaxed_in": "r²SCAN", "starting_structure": "a measured one from the Crystallography Open Database"}, "ground_state": {"method": "r²SCAN", "program": "dft", "energy_above_hull_meV_per_atom": 264, "magnetic_order": "none"}, "notes_on_the_results": {"notes": ["The crystal is so anisotropic that its polycrystal's moduli are only a rough guide."]}, "run_times": {"this_property": ["r²SCAN relaxation in a fixed cell for the elastic constants, 13 runs (18 atoms, 96 k-points): from 12 s (1 step) to 30 s (7 steps) on 16 vCPUs (AMD EPYC), summing to 5.0 min."]}}